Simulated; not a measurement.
{"formula": "La2MgPd4Sb3", "space_group": "P-4m2", "property": "orbital make-up of the electronic states", "method": {"name": "r²SCAN, with Löwdin's projections of the states", "program": "our DFT code", "known_error": "In our tests on 61 crystals, our DFT code and VASP agreed within 0.05 eV on a centre and 1 point on a share nine times in ten, but another choice of orbitals often changes a share by 10 to 60% of itself, and typically moves a centre by 0.1 eV, or by 0.3 for an early metal's d and 0.7 for a metal's p."}, "notes": ["Our DFT code projects the states on free atoms' orbitals, made orthogonal by Löwdin's method, and our own script averages over energy, so counts and shares are approximate.", "A shell's centre is the mean energy of the middle 80% of its filled states, over all its element's atoms, and its marks are the means around their 10% and 90% points. Its count includes its share of the bonds, so a formally empty shell has one too.", "Energies are from the Fermi level, and states are counted down to −12 eV, or −17 for La 5d, Sb 5s and Sb 5p. A shell may have gaps between its marks, so its centre is a mean and needn't be a level. Weight in a distant band can pull a mark far out, and the centre too.", "Densities of states are of both spins, and are converged to about 5%, except beside narrow peaks and in dips. Those at the Fermi level are averaged over about 0.1 eV, so beside a steep edge they take in its tail.", "The rest of the states lies in shells that aren't named, such as most elements' outer s, or in no orbital, as between the atoms. Most metals' empty p shells aren't projected on, so their neighbours' counts and shares take in part of that weight.", "The d shell of La is wide enough to take in part of the neighbours' states, so its weight in the filled states and at the Fermi level can be too high.", "The f shell of La is empty in the free atom, so its count is mixed in from other states, and its weight in the filled states and at the Fermi level depends much on the projection.", "These states are calculated without spin–orbit coupling, which would split Sb 5p."], "structure": {"cell": {"a": 4.52, "c": 10.939}, "sites": [["La", "2g", 0, 0.5, 0.2649], ["Mg", "1a", 0, 0, 0], ["Pd", "1c", 0.5, 0.5, 0.5], ["Pd", "1d", 0, 0, 0.5], ["Pd", "2g", 0, 0.5, 0.8707], ["Sb", "1b", 0.5, 0.5, 0], ["Sb", "2g", 0, 0.5, 0.6334]], "relaxed_in": "r²SCAN", "starting_structure": "a calculated one from the Alexandria database"}, "values": {"filled_shells": {"La 5d": {"electrons_per_atom": 2.2, "centre_eV": -2.3, "lower_mark_eV": -6.9, "upper_mark_eV": -0.3}, "La 4f": {"electrons_per_atom": 0.2, "centre_eV": -1.81, "lower_mark_eV": -4.7, "upper_mark_eV": -0.2}, "Pd 4d": {"electrons_per_atom": 9.4, "centre_eV": -3.37, "lower_mark_eV": -4.8, "upper_mark_eV": -1.8}, "Sb 5s": {"electrons_per_atom": 1.5, "centre_eV": -10.09, "lower_mark_eV": -10.6, "upper_mark_eV": -5.6}, "Sb 5p": {"electrons_per_atom": 3.6, "centre_eV": -3.43, "lower_mark_eV": -5.4, "upper_mark_eV": -0.7}}, "states_at_the_fermi_level_per_eV_per_atom": 0.48, "mean_states_per_eV_per_atom_in_ranges_from_the_fermi_level": {"−1.5 to 0 eV": 0.58, "−0.3 to 0 eV": 0.44, "0 to 0.3 eV": 0.4, "0 to 1.5 eV": 0.36}, "shares_at_the_fermi_level_percent": {"La 5d": 34, "Sb 5p": 23, "Pd 4d": 19, "La 4f": 5, "Sb 5s": 2, "the rest": 18}, "states_at_the_fermi_level_per_eV_per_atom_of_its_element": {"La 5d": 0.82, "La 4f": 0.11, "Pd 4d": 0.22, "Sb 5s": 0.027, "Sb 5p": 0.37}}, "ground_state": {"method": "r²SCAN", "program": "our DFT code", "energy_above_hull_meV_per_atom": 31, "magnetic_order": "none"}, "notes_on_the_results": {"notes": ["Within 1.5 eV of the Fermi level the density of states, per eV and atom and averaged over about 0.1 eV, is highest (0.83) at −1.05 eV. Within 1.5 eV of the Fermi level it is lowest (0.20) at +1.10 eV."]}, "run_times": {"this_property": ["Our DFT code, r²SCAN single point with density of states (10 atoms, 256 k-points, 1,350-point k-mesh for the density of states): 37 s on 16 vCPUs (AMD EPYC)."]}}